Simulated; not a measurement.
{"material": "amorphous As₅₀In₁₀Ge₈Se₃₂", "nominal_atomic_percent": {"As": 50.0, "Ge": 8.0, "In": 10.0, "Se": 32.0}, "how_its_cells_were_made": "A learned potential (a NEP) cooled 6 melts of about 100 atoms (starting temperature 1200 K) at 0.7 K/ps, under 0.3 GPa, and another, PET-MAD, annealed them. VASP, in r²SCAN+rVV10 without spin, then relaxed each glass's atoms and volume at 0 K. The melts were cooled under a load, which was chosen to bring six trial glasses near their measured densities. So fast a quench leaves more disorder than a real glass has, and the composition may really crystallise or unmix.", "cell": "Number 4 of 6. One cell's values scatter about the glass's.", "atoms_in_the_cell": {"As": 50, "Ge": 8, "In": 10, "Se": 32}, "structure": {"method": "A learned potential's quench, last relaxed in r²SCAN+rVV10 by our DFT code.", "cubic_cell_side_angstrom": 13.883, "positions_angstrom": {"As": [[0.86, 3.9, 2.14], [7.44, 1.74, 2.74], [10.59, 3.77, 11.7], [10.51, 3.47, 4.04], [4.5, 3.76, 6.9], [12.36, 1.0, 10.01], [8.11, 9.63, 2.21], [12.2, 7.06, 0.14], [3.0, 9.1, 7.6], [7.9, 13.19, 2.32], [10.73, 0.23, 8.3], [6.51, 11.31, 3.17], [9.38, 2.25, 8.61], [13.15, 4.99, 13.12], [7.19, 7.48, 3.13], [2.48, 6.85, 6.64], [9.3, 1.74, 11.04], [6.68, 4.21, 7.9], [6.71, 9.0, 6.27], [11.17, 11.45, 9.37], [4.02, 1.43, 8.06], [5.17, 3.76, 3.33], [8.56, 7.69, 5.22], [5.25, 8.53, 4.29], [9.7, 13.5, 5.34], [11.71, 3.03, 6.15], [10.29, 13.46, 3.0], [0.35, 4.09, 10.29], [11.43, 5.29, 2.58], [4.73, 12.22, 5.81], [3.05, 5.13, 8.38], [6.97, 2.32, 13.64], [1.01, 3.85, 7.88], [12.46, 3.53, 1.15], [4.24, 12.77, 8.17], [7.07, 1.79, 7.99], [4.58, 3.05, 13.79], [2.4, 9.56, 5.2], [6.87, 2.07, 11.18], [13.8, 7.75, 1.87], [5.85, 11.24, 10.92], [11.87, 0.56, 6.14], [1.64, 4.8, 13.84], [7.69, 11.14, 5.37], [9.53, 9.8, 4.27], [13.75, 5.82, 3.44], [11.97, 3.48, 9.59], [4.59, 6.42, 5.43], [9.83, 1.9, 2.15], [4.18, 7.52, 1.59]], "Ge": [[1.96, 7.11, 0.6], [8.96, 5.44, 10.83], [0.06, 9.48, 6.09], [6.71, 4.39, 10.4], [2.81, 12.89, 2.49], [1.63, 1.53, 7.49], [0.18, 3.59, 5.35], [13.67, 13.64, 13.64]], "In": [[9.0, 8.94, 9.95], [3.27, 1.03, 12.5], [10.25, 12.07, 13.42], [13.17, 9.22, 12.78], [6.18, 7.72, 12.08], [12.12, 7.23, 8.59], [13.47, 11.09, 2.53], [7.72, 1.46, 5.4], [2.84, 10.75, 13.21], [5.72, 5.34, 1.22]], "Se": [[0.24, 6.45, 10.03], [9.55, 6.47, 8.68], [11.43, 0.44, 13.46], [0.48, 0.1, 9.0], [11.49, 10.27, 0.95], [4.92, 5.6, 11.4], [8.83, 7.43, 12.25], [7.77, 12.63, 0.03], [9.83, 10.29, 7.79], [0.32, 11.74, 12.3], [1.88, 8.35, 12.42], [2.1, 10.48, 1.98], [5.26, 9.19, 0.14], [6.45, 12.53, 8.88], [4.08, 12.97, 0.1], [9.35, 11.65, 10.95], [0.77, 1.64, 12.69], [3.26, 5.28, 3.76], [11.83, 9.19, 10.44], [0.79, 9.79, 8.37], [12.48, 7.6, 6.06], [3.95, 2.16, 2.04], [6.29, 9.09, 9.82], [7.96, 4.5, 0.11], [8.5, 4.19, 4.95], [1.32, 1.38, 5.17], [3.76, 2.29, 10.24], [5.11, 0.43, 4.83], [12.81, 11.29, 5.05], [3.52, 11.15, 10.64], [0.28, 13.67, 2.11], [2.31, 11.99, 5.37]]}}, "density": {"method": "The volume that VASP's r²SCAN+rVV10 gave after the learned potential's quench.", "known_error": "It was about 4% under the measured density in 32 chalcogenide glasses and films.", "g_per_cm3": 4.97}, "thermal_conductivity": {"method": "Calculated by the harmonic theory of Allen and Feldman, in r²SCAN+rVV10 without spin, by our plane-wave PAW DFT code. That relaxed the cell's atoms again at its volume, to 0.003 eV/Å, and found its force constants by perturbation theory, at 300 eV and Γ. They were interpolated to 4×4×4 wavevectors, with the long-ranged forces of the Born charges. A mode's diffusivity sums its couplings to the others by the heat flux, and we gave that sum's delta function a Gaussian's standard deviation of 0.43 meV, which is four spacings of the lower half of the modes. The modes have Bose–Einstein statistics, and the structure is frozen at every temperature. Anharmonicity, the long free paths of sound waves, any electrons' heat and a film's interfaces are left out.", "known_error": "It usually reads low, and it failed its check on changes. For about 35 chalcogenide glasses and films at room temperature, it gave a median of about 0.75 of the measured value, and 0.6 to 1.15 for eight in ten. Most bulk selenides read about 0.7, as did Ge₂Sb₂Te₅, the best-measured film, while one laboratory's films and two Te-rich glasses mostly read high. It followed the changes among bulk Ge–Ga–Se glasses, but among like tellurides it did worse than assuming none. Other temperatures are unchecked, and many such glasses soften or crystallise below 600 K.", "at_300_k_w_per_m_k": 0.176, "along_x_y_and_z_at_300_k_w_per_m_k": [0.181, 0.182, 0.166], "by_temperature_w_per_m_k": {"100 K": 0.157, "150 K": 0.168, "200 K": 0.173, "250 K": 0.175, "300 K": 0.176, "400 K": 0.178, "500 K": 0.179, "600 K": 0.179}}, "dielectric_response": {"method": "Perturbation theory in r²SCAN+rVV10 by our DFT code, on one shifted k-point, with the ions' part from the harmonic modes at Γ. One soft mode can dominate that part in a cell.", "known_error": "These weren't checked against measurements, and defect levels in a quenched cell's gap can inflate them. In 99 chalcogenide cells the electronic constant was a median 6% above that of a method in VASP, and the static one 9%. In this cell, the program warned that the k-points may be too few for this response.", "electronic_dielectric_constant": 12.6, "static_dielectric_constant": 20.7, "mean_born_charges_e": {"As": 0.23, "Ge": 2.05, "In": 3.25, "Se": -1.88}}, "run_times": ["r²SCAN+rVV10 relaxation, perturbation theory with a field and Allen–Feldman sums in our DFT code (100 atoms): 959 s on 16 vCPUs (AMD EPYC)."]}